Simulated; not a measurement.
{"formula": "Ti2Nb6Pt", "space_group": "C2/m", "property": "orbital make-up of the electronic states", "method": {"name": "r²SCAN, with Löwdin's projections of the states", "program": "our DFT code", "known_error": "In our tests on 61 crystals, our DFT code and VASP agreed within 0.05 eV on a centre and 1 point on a share nine times in ten, but another choice of orbitals often changes a share by 10 to 60% of itself, and typically moves a centre by 0.1 eV, or by 0.3 for an early metal's d and 0.7 for a metal's p."}, "notes": ["Our DFT code projects the states on free atoms' orbitals, made orthogonal by Löwdin's method, and our own script averages over energy, so counts and shares are approximate.", "A shell's centre is the mean energy of the middle 80% of its filled states, over all its element's atoms, and its marks are the means around their 10% and 90% points. Its count includes its share of the bonds, so a formally empty shell has one too.", "Energies are from the Fermi level, and states are counted down to −12 eV, or −17 for Ti 3d and Nb 4d. A shell may have gaps between its marks, so its centre is a mean and needn't be a level. Weight in a distant band can pull a mark far out, and the centre too.", "Densities of states are of both spins, and are converged to about 5%, except beside narrow peaks and in dips. Those at the Fermi level are averaged over about 0.1 eV, so beside a steep edge they take in its tail.", "The rest of the states lies in shells that aren't named, such as most elements' outer s, or in no orbital, as between the atoms. Most metals' empty p shells aren't projected on, so their neighbours' counts and shares take in part of that weight.", "These states are calculated without spin–orbit coupling, which would split Pt 5d."], "values": {"filled_shells": {"Ti 3d": {"electrons_per_atom": 2.8, "centre_eV": -1.36, "lower_mark_eV": -3.5, "upper_mark_eV": -0.2}, "Nb 4d": {"electrons_per_atom": 4.3, "centre_eV": -1.77, "lower_mark_eV": -3.8, "upper_mark_eV": -0.4}, "Pt 5d": {"electrons_per_atom": 8.7, "centre_eV": -4.3, "lower_mark_eV": -4.7, "upper_mark_eV": -2.3}}, "states_at_the_fermi_level_per_eV_per_atom": 1.09, "mean_states_per_eV_per_atom_in_ranges_from_the_fermi_level": {"−1.5 to 0 eV": 1.3, "−0.3 to 0 eV": 1.21, "0 to 0.3 eV": 0.97, "0 to 1.5 eV": 0.87}, "shares_at_the_fermi_level_percent": {"Nb 4d": 55, "Ti 3d": 29, "Pt 5d": 2, "the rest": 13}, "states_at_the_fermi_level_per_eV_per_atom_of_its_element": {"Ti 3d": 1.44, "Nb 4d": 0.9, "Pt 5d": 0.23}}, "structure": {"cell": {"a": 13.469, "b": 4.692, "c": 5.35, "beta": 113.19}, "sites": [["Ti", "4i", 0.1116, 0, 0.5495], ["Nb", "4i", 0.2258, 0, 0.121], ["Nb", "4i", 0.3352, 0, 0.6657], ["Nb", "4i", 0.4472, 0, 0.2263], ["Pt", "2a", 0, 0, 0]], "relaxed_in": "r²SCAN", "starting_structure": "a calculated one from the Alexandria database"}, "ground_state": {"method": "r²SCAN", "program": "our DFT code", "energy_above_hull_meV_per_atom": 77, "magnetic_order": "none", "kind_of_order_is_decided_in_this_method": false}, "notes_on_the_results": {"notes": ["Within 1.5 eV of the Fermi level the density of states, per eV and atom and averaged over about 0.1 eV, is highest (1.53) at −0.90 eV. Within 1.5 eV of the Fermi level it is lowest (0.57) at +0.45 eV."]}, "run_times": {"this_property": ["Our DFT code, r²SCAN single point with density of states (9 atoms, 448 k-points, 3,150-point k-mesh for the density of states): 50 s on 16 vCPUs (AMD EPYC)."]}}